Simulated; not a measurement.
{"formula": "Be2Ge2AsP3", "space_group": "C2", "property": "point defect", "of": {"defect": "C on P's site", "site": ["P", "2b", 0, 0.7838, 0.5]}, "method": {"name": "HSE06 supercell at one k-point, with the atoms held where r²SCAN left them after a search in PBEsol, and corrected for its size", "program": "VASP 6.6.1, with our DFT code for the band gap and the permittivities, and pydefect 0.10.1 for the correction", "known_error": "Only two deep acceptors' levels were checked, which were 0.06 and 0.13 eV deeper than measured."}, "notes": ["Only the nearest neighbours are listed, so longer bonds may be left out.", "A shallow level's depth isn't the hybrid's own, since the model takes its mass and permittivity from the study in r²SCAN."], "caution": "Some of these results are doubtful; see the notes after them.", "structure": {"cell": {"a": 11.739, "b": 5.235, "c": 5.241, "beta": 116.47}, "sites": [["Be", "4c", 0.1283, 0, 0.87], ["Ge", "4c", 0.1265, 0.513, 0.3815], ["As", "2a", 0, 0.2265, 0], ["P", "2b", 0, 0.7838, 0.5], ["P", "4c", 0.2499, 0.2571, 0.7739]], "relaxed_in": "r²SCAN", "starting_structure": "a calculated one from the Open Quantum Materials Database"}, "values": {"host_band_gap_eV": 1.48, "stable_charges": [0, -1], "transition_levels": [{"charges": "0/-1", "above_valence_band_eV": 0.04, "below_conduction_band_eV": 1.45, "kind": "shallow acceptor"}]}, "ground_state": {"method": "r²SCAN", "program": "our DFT code", "energy_above_hull_meV_per_atom": 4, "magnetic_order": "none"}, "notes_on_the_results": {"notes": ["Charges from +1 to −1 were calculated, in a supercell of 48 atoms whose images lie 9.8 Å apart. There, at one mean-value k-point, away from Γ, VASP relaxed ten defect structures with PBEsol, and then, with r²SCAN, the best at each charge that the defect held. A relaxation stops, often at its first step in the second functional, once it is predicted to gain under 4 meV more in the first or 8 meV in the second, and that gain is counted. One that runs out of steps may have up to 50 meV left. The size correction (after Kumagai and Oba) uses a static permittivity of 11.0 to 11.3 by axis. Of two sites it is on the one that is lowest at a charge of −1, by 0.11 eV in PBEsol. Its other charges were started only there, and on another site its levels may differ.", "VASP then ran HSE06 on two of the defect's structures and on the perfect cell, with the atoms held. Those are the states that were stable in r²SCAN or might become so, and the hybrid hasn't tested any other charge. The valence-band top is the perfect cell's highest level, moved by r²SCAN's step from its k-point to the true top, and the gap of 1.5 eV is HSE06's by our DFT code.", "As the Fermi level rises through the gap, the defect's charge goes from 0 to −1. (0/−1) is shallow: no deeper state of its hole was found, and a hydrogen-like model with a calculated band mass of 0.32 free-electron masses binds it by roughly 0.036 eV. No positive state was found to be stable in the gap.", "Counting from the valence-band top, the study from r²SCAN's energies, in the same gap, has (0/−1) shallow, about 0.036 eV from the valence-band top by a hydrogen-like model.", "At a charge of −1, it has 2 Be at 1.85 Å and 2 Ge at 1.98 Å, where P had 2 Be at 2.17 Å and 2 Ge at 2.33 Å.", "In HSE06 some of the charge is in a band at a charge of 0, so that state is left out.", "These further numbers aren't settled. A state at a charge of 0 isn't counted, since some of the charge is in a band. If it is counted, then by HSE06's own states, at 0 and −1, (0/−1) lies 0.23 eV above the valence-band top. The energy of so spread a hole depends on the cell. At its one k-point, the perfect crystal's highest filled level lies 0.19 eV below the valence-band top, and the hole gains up to 0.15 eV by exchange with itself.", "The remaining notes are on the crystal's structure and ground state.", "At its size, the gap in r²SCAN is typically 20 to 40% too narrow, by our tests, and can be under half the real one."]}, "run_times": {"this_property": ["Our DFT code, r²SCAN single point, 2 runs (8 atoms): 6 s (72 k-points) and 11 s (245 k-points) on 4 vCPUs (AMD EPYC).", "Our DFT code, HSE06 single point with band energies (8 atoms, 5×5×5 k-mesh, bands at 3 k-points): 60 s on 16 vCPUs (AMD EPYC).", "Our DFT code, r²SCAN single point with band energies (8 atoms, 128 k-points, bands at 4 k-points): 6 s on 4 vCPUs (AMD EPYC 9R45).", "Our DFT code, r²SCAN DFPT Γ-point phonons, permittivity and Born charges with their ground state (8 atoms, 147 k-points, 9×9×9 k-mesh for the density and further k-points of its own for the field's response): 51 s on 16 vCPUs (AMD EPYC).", "pydefect, finite-size charge corrections, 10 runs: 2 to 3 s each on 4 vCPUs, summing to 25 s.", "Its runs, timed or not, include those on the perfect crystal, and the semilocal search for the defect's structures."]}}